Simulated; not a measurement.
{"formula": "CrBr3", "space_group": "R-3", "property": "relaxed structure and ground state", "method": {"name": "PBE+U (U = 2.8 eV on Cr)", "program": "dft", "in_general": "The crystal is relaxed with density functional theory in a plane-wave PAW code, using PBE+U, with spin. That is PBE, a GGA functional, with Dudarev's U of 2.4 eV on V, 2.8 eV on Cr, 3.9 eV on Mn, 3.5 eV on Fe, 3.32 eV on Co, 6.2 eV on Ni, 4.38 eV on Mo and 6.2 eV on W. DFT starts from a learned potential's guess (PET-MAD or PET-OMat) where that lies near the starting structure, and from the starting structure too where the guess goes far. A few collinear magnetic orders are tried wherever a moment survives, and the relaxation keeps the starting symmetry unless such an order, or an order of the orbitals, lowers it. All this is at 0 K, for perfectly ordered crystals, without zero-point energy, spin–orbit coupling or long-range dispersion forces. Each U acts on the metal's d orbitals, made orthogonal to its neighbours' orbitals. The values are those that Wang et al. use (2021, Sci. Rep. 11, 15496), but we refitted V's, Cr's and Fe's to measured enthalpies, since theirs act on other orbitals and are too strong on these. With a U the d electrons can settle in several states. So where a magnetic ion's electrons have a choice of orbitals, or a magnet has little or no gap, the DFT code searches for the lowest state within the cell. Where its orbitals have less symmetry than the crystal, the atoms are free to follow.", "caveats": ["The reference energies of O₂, F₂, Cl₂ and each metal with a U, and most values of U, were fitted to measured formation enthalpies, which may have included this crystal's.", "It is sometimes given in P3, a subgroup of this structure's R-3."]}, "caution": "Some of these results are doubtful; see the notes after them.", "values": {"volume_Å3_per_atom": 32.49, "density_g_per_cm3": 3.73, "formation_energy_eV_per_atom": -0.869, "band_gap_eV": 1.74, "least_direct_gap_eV": 1.77, "magnetic_order": "ferromagnetic", "net_spin_moment_μB_per_formula_unit": 3.0, "largest_atomic_spin_moment_μB": 3.04}, "structure": {"cell": {"a": 6.496, "c": 21.336}, "sites": [["Cr", "6c", 0, 0, 0.1666], ["Br", "18f", -0.0252, 0.3082, 0.0987]], "relaxed_in": "PBE+U (U = 2.8 eV on Cr)", "starting_structure": "a measured one from the Crystallography Open Database", "before_relaxation": {"space_group": "R-3", "cell": {"a": 6.26, "c": 18.2}, "sites": [["Cr", "6c", 0, 0, 0.1667], ["Br", "18f", 0, 0.3333, 0.0887]]}}, "measured": ["Measured at an unlisted temperature: a = 6.260 Å and c = 18.200 Å (Kongelige Norske Videnskapers Selskab, Forhandlinger 5, 42, 1932; COD 1010151). Cells that old were often given in kX units, and so may be 0.2% too short. The relaxed volume is 26.2% larger. In the measured cell, the relaxed fractional coordinates put every atom within 0.25 Å of its measured place."], "notes_on_the_results": {"notes": ["Relaxed CrBr₃: space group R-3, 8 atoms in the primitive cell, 32.49 Å³ per atom, 3.73 g/cm³", "Neighbours: Cr has 6 Br at 2.54 Å [CrBr₆ octahedron, angles 85 to 94°]. Br has 2 Cr at 2.54 Å (95° apart). The shortest Cr–Cr distance is 3.75 Å.", "The strongest bonds, judged by their lengths, form layers, and the shortest contact between those is Br–Br at 4.70 Å.", "DFT ends in this structure both from the starting structure and from a learned potential's guess.", "Formation energy: −0.869 eV per atom, from Cr's fitted energy and solid Br₂ (space group Cmce).", "Magnetism: undecided, since the lowest states are too close to rank with confidence. One has opposed spins and no net moment, and the results here are for another, which is ferromagnetic, with a net moment of 3.00 μB per formula unit (μ₀M = 0.269 T). The moments within atomic spheres, whose radii are about 0.4 of each atom's shortest bond and so grow with it, are Cr 3.04, Br −0.10 μB.", "This is the lowest state found from 13 collinear starts. On the structure relaxed from parallel spins, rougher runs with fewer k-points give the states these energies in meV per Cr, by the share of Cr–Cr pairs that are opposed: parallel, 0; none at 3.75 Å and all at 7.11 Å, +0.3; 1/3 at 3.75 Å and none at 7.11 Å, +11.7; 1/3 at 3.75 Å and all at 7.11 Å, +11.7; all at 3.75 Å and all at 7.11 Å, +26. With the full k-points, and relaxed only where that promised a gain, the best other state lies 0.3 meV per Cr higher. The list leaves out further states, from +20 up.", "Occupations of the d shells' natural orbitals, out of 1 for each spin, with U = 2.8 eV on Cr: Cr, majority 0.99 × 3, 0.48 × 2 and minority 0.23 × 2, 0.06 × 3.", "Band gap (PBE+U): 1.74 eV, indirect, from Γ to a point near k = (0.23, 0.33, 1). Both edges belong to the majority spin. The least direct gap within one spin is 1.77 eV, at a point near k = (0.27, 0.27, 1). Here k is in the reciprocal axes of the conventional cell."], "on_the_method": {"caveats": ["Its layers, chains or molecules are all but unbound in this functional, so its volume probably depends on where the relaxation stopped."]}}, "run_times": {"this_calculation": ["PBE+U single point, 16 runs (spin-polarised): from 5 s (8 atoms, 25 k-points, light settings) to 10 s (16 atoms, 16 k-points, light settings) on 4 vCPUs (AMD EPYC), summing to 1.7 min.", "PBE+U single point (16 atoms, 64 k-points, spin-polarised, light settings): 6 s on 16 vCPUs (AMD EPYC).", "PBE+U relaxation, 3 runs (8 atoms, spin-polarised): from 6 s (25 k-points, 2 steps) to 13 s (50 k-points, 8 steps) on 4 vCPUs (AMD EPYC), summing to 29 s.", "PBE+U relaxation, 2 runs (spin-polarised, 2 steps): 5 s (8 atoms, 196 k-points) and 6 s (16 atoms, 98 k-points) on 16 vCPUs (AMD EPYC).", "PBE+U single point with band energies (8 atoms, 196 k-points, bands at 38 k-points, spin-polarised): 14 s on 4 vCPUs (AMD EPYC).", "PBE+U single point with band energies (8 atoms, 196 k-points, bands at 60 k-points, spin-polarised): 9 s on 16 vCPUs (AMD EPYC).", "Together these used 17 vCPU-minutes."]}}